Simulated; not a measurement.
{"formula": "ScVFe4", "space_group": "F-43m", "property": "magnetic moments under pressure", "method": {"name": "r²SCAN, from cells of slightly less and more volume with the shape and atoms relaxed, at 0 K", "program": "dft", "known_error": "In our tests of r²SCAN on three strongly magnetic metals, the net moment's fall with pressure was within 12% of the measured one in two of them, but three times too small in YFe₂, and in 29 crystals whose d ln m/d ln V was 1 or more, another meta-GGA found no magnetic order in half, and typically differed by a factor of two in the rest."}, "notes": ["The remaining notes are on the crystal's structure and ground state.", "r²SCAN puts the magnetic metals Cr, Fe and Co too low in energy beside many of their compounds, so one that has been made can seem unstable, most of all where that element is among its competing phases.", "r²SCAN can give a metal moments that are too large, or that the real one lacks, and can choose the wrong order."], "structure": {"cell": {"a": 6.915}, "sites": [["Sc", "4a", 0, 0, 0], ["V", "4c", 0.25, 0.25, 0.25], ["Fe", "16e", 0.6248, 0.6248, 0.6248]], "relaxed_in": "r²SCAN", "starting_structure": "a calculated one from the Alexandria database"}, "values": {"log_moment_slope_with_log_volume": 0.94, "hydrostatic_bulk_modulus_GPa": 128}, "ground_state": {"method": "r²SCAN", "program": "dft", "energy_above_hull_meV_per_atom": 51, "magnetic_order": "ferrimagnetic"}, "notes_on_the_results": {"notes": ["With 2% less and more volume (steps of 0.02 in ln V), and the shape and atoms relaxed, in the same magnetic order, the pressure changes by +2.67 and −2.43 GPa, which is a bulk modulus of 128 GPa.", "The integral of the spin density's size, which is 2.40 μB per atom, changes by −1.90% when squeezed and by +1.84% when stretched, so d ln m/d ln V is 0.94. The net moment changes by −0.065 and +0.075 μB per formula unit."]}, "run_times": {"this_property": ["r²SCAN relaxation in a fixed cell, 3 runs (6 atoms, 10×10×10 k-mesh, spin-polarised): from 9 s (1 step) to 14 s (3 steps) on 16 vCPUs (Intel Xeon), summing to 35 s."]}}